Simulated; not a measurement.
{"formula": "CaZrGe2O7", "space_group": "C2", "property": "Seebeck coefficient against doping and temperature", "of": {"carriers": "holes"}, "method": {"name": "Boltzmann equation at a constant relaxation time, on r²SCAN's bands with spin–orbit coupling", "program": "The DFT code and BoltzTraP2 26.3.1", "known_error": "In our only tests with gaps over 1 eV in r²SCAN, on three oxides and TiCoSb, whose gaps reach 2.2 eV, it fell short of all 14 measured coefficients, typically by a third."}, "notes": ["BoltzTraP2 interpolated the bands from 192 k-points that symmetry leaves distinct, and misses further points near the edges by about 1 meV.", "Each mass is that of one parabolic band with as many holes and the same conductivity or Seebeck coefficient.", "The values without an axis are for grains of all orientations side by side. In so low a symmetry the axes are the conductivity's principal ones, which are found anew at each doping and temperature.", "While one sign of carrier conducts, the coefficient depends on how the relaxation time changes with energy, and not on its length. The second set of values has scattering in proportion to the density of states, which in doped crystals missed measurements by more, nearly always falling short, and sometimes had the wrong sign.", "Doping only moves the Fermi level in the static crystal's bands, which is crude at 10²¹ per cm³. Phonon drag and polarons are left out, and whether the crystal can be so doped or so heated isn't calculated.", "The remaining notes are on the crystal's structure and ground state.", "The gap in r²SCAN is typically 20 to 30% too narrow, by our tests."], "caution": "Some of these results are doubtful; see the notes after them.", "values": {"net_doping_per_cm3": [1e+18, 1e+19, 1e+20, 1e+21], "seebeck_coefficient_microvolt_per_K": {"300 K": [688, 490, 296, 134], "600 K": [784, 586, 388, 196], "900 K": [828, 630, 432, 236]}, "seebeck_coefficient_with_scattering_by_density_of_states_microvolt_per_K": {"300 K": [609, 411, 216, 50], "600 K": [712, 514, 316, 128], "900 K": [771, 572, 374, 181]}, "seebeck_coefficient_by_axis_microvolt_per_K": {"best conducting": {"300 K": [678, 480, 286, 125], "600 K": [772, 574, 376, 185], "900 K": [813, 614, 416, 219]}, "second": {"300 K": [708, 510, 315, 144], "600 K": [811, 612, 415, 226], "900 K": [866, 668, 470, 276]}, "third": {"300 K": [725, 527, 333, 164], "600 K": [805, 606, 408, 212], "900 K": [843, 645, 446, 249]}}, "conductivity_over_relaxation_time_1e18_per_ohm_m_s": {"300 K": [0.0082, 0.082, 0.79, 6.3], "600 K": [0.0048, 0.048, 0.48, 4.2], "900 K": [0.0033, 0.033, 0.32, 3.0]}, "conductivity_over_relaxation_time_by_axis_1e18_per_ohm_m_s": {"best conducting": {"300 K": [0.018, 0.18, 1.7, 13], "600 K": [0.0098, 0.098, 0.97, 8.3], "900 K": [0.0062, 0.062, 0.62, 5.6]}, "second": {"300 K": [0.0037, 0.037, 0.37, 3.1], "600 K": [0.0026, 0.026, 0.26, 2.4], "900 K": [0.0021, 0.021, 0.21, 2.0]}, "third": {"300 K": [0.0027, 0.027, 0.27, 2.6], "600 K": [0.002, 0.02, 0.2, 1.9], "900 K": [0.0015, 0.015, 0.15, 1.4]}}, "fermi_level_below_the_valence_band_top_eV": {"300 K": [-0.14, -0.08, -0.02, 0.06], "600 K": [-0.36, -0.24, -0.12, 0.01], "900 K": [-0.6, -0.42, -0.25, -0.06]}, "conductivity_mass_in_electron_masses": {"300 K": [3.4, 3.5, 3.6, 4.5], "600 K": [5.8, 5.8, 5.9, 6.7], "900 K": [8.6, 8.6, 8.7, 9.4]}, "seebeck_mass_in_electron_masses": {"300 K": [4.5, 4.5, 4.6, 5.2], "600 K": [4.7, 4.7, 4.7, 4.7], "900 K": [4.5, 4.5, 4.5, 4.3]}, "highest_power_factor_over_relaxation_time_1e10_W_per_m_K2_s": {"300 K": 11, "600 K": 16, "900 K": 17}, "doping_at_that_power_factor_per_cm3": {"300 K": 8e+20, "600 K": 1e+21, "900 K": 1e+21}, "seebeck_coefficient_at_that_power_factor_microvolt_per_K": {"300 K": 145, "600 K": 196, "900 K": 236}, "gap_of_these_bands_eV": 4.86}, "structure": {"cell": {"a": 7.001, "b": 8.818, "c": 4.885, "beta": 101.56}, "sites": [["Ca", "2a", 0, 0, 0], ["Zr", "2a", 0, 0.6059, 0], ["Ge", "4c", 0.22, 0.283, 0.4196], ["O", "2b", 0, 0.2141, 0.5], ["O", "4c", 0.1106, 0.7922, 0.2686], ["O", "4c", 0.1903, 0.452, 0.2293], ["O", "4c", 0.2313, 0.6352, 0.7955]], "relaxed_in": "r²SCAN", "starting_structure": "a calculated one from the Open Quantum Materials Database"}, "ground_state": {"method": "r²SCAN", "program": "dft", "energy_above_hull_meV_per_atom": 5, "magnetic_order": "none"}, "notes_on_the_results": {"notes": ["The bands have a gap of 4.86 eV, against a gap of 4.86 eV without spin–orbit coupling.", "Within 0.3 eV of their top, the valence bands have maxima at Γ (one valley), at the zone-boundary point k = (0, 0, 0.5) (one valley, 0.21 eV lower) and at a point near k = (0.75, 0, −0.37) (2 valleys, 0.23 eV lower). Here k is in the reciprocal axes of the conventional cell. Valleys with a barrier of under 15 meV between them count as one.", "The highest power factor is sought among the dopings of 10¹⁷ to 10²¹ per cm³ that give the coefficient the carriers' own sign, and leave the Fermi level within 0.5 eV of the gap. At 600 and 900 K it is still rising at one of those limits."]}, "run_times": {"this_property": ["r²SCAN+SOC single point with band energies, 3 runs (11 atoms, 75 k-points): from 18 s (bands at 46 k-points) to 21 s (bands at 81 k-points) on 16 vCPUs (AMD EPYC), summing to 60 s.", "BoltzTraP2, band interpolation and Boltzmann transport (11 atoms, 24 bands, 192 irreducible k-points): 12 s on 4 vCPUs (AMD EPYC).", "BoltzTraP2, band interpolation and search for valleys (11 atoms, 24 bands, 192 irreducible k-points): 4 s on 4 vCPUs (AMD EPYC).", "Together these used 17 vCPU-minutes."]}}